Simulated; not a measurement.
{"property": "core-level binding energies and their shifts (XPS)", "surface": "α-cristobalite SiO₂(101) with 4.9 Si–CH₃ per nm²", "species": "Sn(NMe2)4 (tetrakis(dimethylamido)tin), after a reaction on the surface. It is split into C7H21N3Sn (with CH3 from the slab, with no bond to the surface) and C2H6N (bonded to the surface's Si). Within the adsorbate 1 Sn–N bond opened. Within the slab 1 Si–C bond opened.", "structure_from": "r²SCAN+rVV10 in our DFT code relaxed it, after a search with a learned potential. That search was for the whole adsorbate and met this product on the way, so other products may lie lower, and the barrier to it wasn't calculated. In that functional it lies at -1.36 eV from the clean slab and the free adsorbate.", "series": ["Core levels of the products of the adsorption of Sn(NMe2)4 on α-cristobalite SiO₂(101), changing how the surface is ended"], "slab": "The slab was cut from the bulk crystal, with two sheets of tetrahedra. Its lowest layers are held at the bulk's places, and their cut bonds are capped with H. Its top was annealed with the learned potential PET-MAD-S 1.6, and r²SCAN+rVV10 then chose among several forms. Here its cell has 56 O, 32 Si, 56 H, 16 C, Sn and 4 N in all, on 1.63 nm², which makes 0.61 of the added species per nm².", "definition": "A binding energy is the energy that takes one electron out of that atom's core shell, with the other electrons relaxed and the nuclei held, as in the main line of an X-ray photoelectron spectrum (XPS). It counts from the clean face's vacuum level, with the substrate's own lines held where they are on the clean face, as spectra are aligned in practice. A measured spectrum counts from the sample's Fermi level, and so lies several eV lower, so it's the distances between the lines here, the substrate's included, that compare with one. A shift is this line less the other, so that a positive one is a higher binding energy. Its initial-state part is the change in the depth of the shell's Kohn–Sham level without a hole, and its final-state part is the rest, which is negative where the hole is better screened. Satellites, multiplets and vibrations are left out.", "method": "Plane-wave PAW DFT in VASP 6.6.1, in r²SCAN, HSE06 and PBEsol, all on that one structure, with a cutoff of 450 eV, real-space projectors, Gaussian smearing of 0.05 eV, the Γ point, and the Coulomb kernel cut off across the vacuum. The PAW files are O, Si_GW, H, C, Sn_d and N_GW. Each energy is the difference of two self-consistent total energies, with and without the hole (ΔSCF). The hole is spherical and has no spin, and the rest of the core is frozen. The runs have no spin. The electron leaves the slab. Our own classical correction turns the thin slab, with a hole in every cell, into a thick solid with one hole. It treats the hole as a charge in a layered dielectric (after Komsa and Pasquarello, Phys. Rev. Lett. 110, 095505, 2013), whose permittivity is the slab's own answer to a field in r²SCAN. With a hole the bands' fillings are held, with few or no empty bands, so VASP's warnings of too few bands and of their order are expected. The energy is minimised until a step gains under 3 meV, or for at most 16 steps (twice, if those still gain over 30), in PBEsol from the ground state's orbitals, and then in each other functional from the last one's. That aims at the state which grows out of the ground state, though where the hole pulls an empty level down, electrons can drift into it. Charges are Bader's, from critic2, and count the hole's own. They're only a rough guide to a shift, since a hole makes its atom's basin swell, and the border between two atoms of one element moves easily. So a species' gain of Bader electrons overstates what the hole draws from the slab, most of all where its atom is bonded to the surface. A bond here is a distance within about 0.4 Å of the sum of two covalent radii.", "scale": "The calculation gives only differences, so each functional is made to match one measured line of each element, which no shift depends on: Sn 3d5/2 at 484.9 eV from the Fermi level in white tin (as given by the X-Ray Data Booklet), with HSE06 made to match r²SCAN on SnMe4 gas instead; N 1s at 405.52 eV in NH3 gas (as given by Jana and Herbert, 2023); C 1s at 290.84 eV in CH4 gas (as given by Wang and Chong, 2025); Si 2p3/2 at 107.1 eV in SiH4 gas (our estimate from the 107.3 eV that Ozaki et al., 2016 give for Si 2p, which we take for the doublet's centre); O 1s at 539.9 eV in H2O gas (as given by Ozaki et al., 2016). ", "known_errors": "Our lab check was on OH, water and small molecules on oxides, half of them on TiO₂. r²SCAN missed 14 measured shifts between two lines of one element in one sample by 0.30 eV on average, or 11% of their mean size (HSE06 by 0.31 eV and PBEsol by 0.29 eV), and by 1.1 at most, and had the right sign in 14 of the 14 of 0.2 eV or more. It missed 4 distances between lines of unlike elements by 0.34 eV on average, or 0.16% (HSE06 by 0.26 eV and PBEsol by 0.53 eV), and by 0.5 at most. That met our own marks. It had no case like this one, with such a species on this sort of substrate, so these values' errors may be larger. The scale of Sn is set in a metallic crystal, and carries over to other materials less well. On such scales r²SCAN's binding energies of gases were off from measurements by -0.1 to +0.1 eV for Sn, -1.2 to -0.3 eV for Ti, -1.1 to -0.3 eV for Cr, +0.3 to +0.4 eV for Fe and +0.2 to +0.9 eV for Co (at most 0.3%), and no other element was tested. A distance between such a line and another element's has that error too, and shifts between like compounds should be surer. On the molecules by which we chose the PAW files, r²SCAN's shifts differed on average from those of all-electron PySCF, whose whole core relaxes, by 0.03 eV for Sn (1%; 5 molecules; 0.17 eV in the final-state part alone), 0.04 eV for N (1%; 8 molecules; 0.02 eV in the final-state part alone), 0.05 eV for C (1%; 10 molecules; 0.03 eV in the final-state part alone), 0.18 eV for Si (7%; 6 molecules; 0.11 eV in the final-state part alone) and 0.03 eV for O (2%; 8 molecules; 0.05 eV in the final-state part alone). In tests on a few insulators and semiconductors, a line moved by 0.03 eV on average and 0.16 at most with the holes twice as far apart, at the same coverage (21 holes, in PBEsol); by 0.03 eV on average and 0.10 at most with a thicker slab (9 holes, in PBEsol); by 0.01 eV on average and 0.08 at most with a finer k-mesh (15 holes, in PBEsol); by 0.03 eV on average and 0.13 at most with a cutoff of 600 eV and exact projectors (9 holes, in r²SCAN). Between our thin slabs of one compound, the distance of the substrate's own lines from each other varies by up to about 0.4 eV (0.7 in SrTiO₃). No shift of a surface species from a free molecule was checked against measurements, and such a one also has the error of the face's vacuum level. The lines are for this coverage, and include the field of the species in the other cells. In three PBEsol tests outside metals, a quarter of the coverage moved a line by 0.14 to 0.37 eV, or 14 to 27% of the species' change to the vacuum level. A line also depends on its structure: bonds 0.02 Å shorter moved one molecule's Hf 4f by 0.22 eV.", "substrate": {"about": "Its own lines are of a hole on one atom near the clean slab's middle, which is only 4 Å under its outermost atoms, moved by their initial-state shifts to the mean of that element's atoms there.", "binding_energy_eV": {"Si 2p3/2": {"r²SCAN": 107.46, "HSE06": 107.46, "PBEsol": 107.22}, "O 1s": {"r²SCAN": 536.82, "HSE06": 536.75, "PBEsol": 536.8}}, "electronic_permittivity_in_the_slab's_middle_in_r²SCAN": 2.2, "change_of_the_vacuum_level_from_the_clean_face's_in_r²SCAN_eV": -0.05}, "lines": [{"line": "Sn 3d5/2", "atom": "Sn1", "which_is": "Sn in C4H12N2Sn (which has no bond to the surface), bonded to 2 N", "atoms_like_it_with_itself": 1, "bond_lengths_ang": {"N": [2.07, 2.09]}, "height_over_the_clean_face's_outermost_heavy_atom_ang": 2.4, "binding_energy_eV": {"r²SCAN": 490.15, "HSE06": 490.26, "PBEsol": 489.99}, "shifts": [{"from": "free Sn(NMe2)4's Sn bonded to 4 N", "eV": {"r²SCAN": -1.33, "HSE06": -1.32, "PBEsol": -1.34}, "initial-state_part_in_r²SCAN_eV": -0.73, "final-state_part_in_r²SCAN_eV": -0.6}], "in_r²SCAN": {"bader_charge_without_and_with_the_hole_e": [1.14, 1.5], "species'_gain_of_bader_electrons_with_the_hole": 0.12, "correction_for_the_hole's_images_already_included_eV": 2.38}}, {"line": "N 1s", "atom": "N2", "which_is": "N in C2H6N, bonded to 2 C, and to Si of the surface", "atoms_like_it_with_itself": 1, "bond_lengths_ang": {"C": [1.44, 1.46], "surface Si": [1.7]}, "height_over_the_clean_face's_outermost_heavy_atom_ang": -0.5, "binding_energy_eV": {"r²SCAN": 403.13, "HSE06": 403.15, "PBEsol": 403.22}, "shifts": [{"from": "free Sn(NMe2)4's N bonded to 2 C and Sn", "eV": {"r²SCAN": -0.24, "HSE06": -0.29, "PBEsol": -0.33}, "initial-state_part_in_r²SCAN_eV": -0.06, "final-state_part_in_r²SCAN_eV": -0.18}], "in_r²SCAN": {"bader_charge_without_and_with_the_hole_e": [-1.58, -1.34], "species'_gain_of_bader_electrons_with_the_hole": 0.16, "correction_for_the_hole's_images_already_included_eV": 2.15}}, {"line": "C 1s", "atom": "C3", "which_is": "C in C2H6N, bonded to 3 H and N", "atoms_like_it_with_itself": 2, "bond_lengths_ang": {"H": [1.09, 1.1, 1.1], "N": [1.46]}, "height_over_the_clean_face's_outermost_heavy_atom_ang": 0.2, "binding_energy_eV": {"r²SCAN": 290.05, "HSE06": 290.07, "PBEsol": 289.95}, "shifts": [{"from": "free Sn(NMe2)4's C bonded to 3 H and N", "eV": {"r²SCAN": -0.92, "HSE06": -0.91, "PBEsol": -0.99}, "initial-state_part_in_r²SCAN_eV": -0.09, "final-state_part_in_r²SCAN_eV": -0.83}], "in_r²SCAN": {"bader_charge_without_and_with_the_hole_e": [0.41, -0.76], "species'_gain_of_bader_electrons_with_the_hole": 0.1, "range_of_the_like_atoms'_initial-state_shifts_from_this_one_eV": [0.0, 0.16], "correction_for_the_hole's_images_already_included_eV": 2.2}}, {"line": "C 1s", "atom": "C4", "which_is": "C in C2H6N, bonded to 3 H and N", "atoms_like_it_with_itself": 2, "bond_lengths_ang": {"H": [1.09, 1.09, 1.1], "N": [1.46]}, "height_over_the_clean_face's_outermost_heavy_atom_ang": 4.6, "binding_energy_eV": {"r²SCAN": 290.95, "HSE06": 290.96, "PBEsol": 290.89}, "shifts": [{"from": "free Sn(NMe2)4's C bonded to 3 H and N", "eV": {"r²SCAN": -0.02, "HSE06": -0.02, "PBEsol": -0.05}, "initial-state_part_in_r²SCAN_eV": 0.48, "final-state_part_in_r²SCAN_eV": -0.5}], "in_r²SCAN": {"bader_charge_without_and_with_the_hole_e": [0.34, -0.76], "species'_gain_of_bader_electrons_with_the_hole": 0.17, "range_of_the_like_atoms'_initial-state_shifts_from_this_one_eV": [0.0, 0.1], "correction_for_the_hole's_images_already_included_eV": 2.48}}, {"line": "N 1s", "atom": "N5", "which_is": "N in C2H6N, bonded to 2 C, and to C of the surface", "atoms_like_it_with_itself": 1, "bond_lengths_ang": {"C": [1.46, 1.46], "surface C": [1.46]}, "height_over_the_clean_face's_outermost_heavy_atom_ang": 3.3, "binding_energy_eV": {"r²SCAN": 404.85, "HSE06": 404.92, "PBEsol": 404.94}, "shifts": [{"from": "free Sn(NMe2)4's N bonded to 2 C and Sn", "eV": {"r²SCAN": 1.47, "HSE06": 1.47, "PBEsol": 1.39}, "initial-state_part_in_r²SCAN_eV": 1.74, "final-state_part_in_r²SCAN_eV": -0.27}], "in_r²SCAN": {"bader_charge_without_and_with_the_hole_e": [-1.15, -1.16], "species'_gain_of_bader_electrons_with_the_hole": 0.34, "correction_for_the_hole's_images_already_included_eV": 2.41}}, {"line": "N 1s", "atom": "N6", "which_is": "N in C4H12N2Sn (which has no bond to the surface), bonded to 2 C and Sn", "atoms_like_it_with_itself": 2, "bond_lengths_ang": {"C": [1.44, 1.45], "Sn": [2.09]}, "height_over_the_clean_face's_outermost_heavy_atom_ang": 3.3, "binding_energy_eV": {"r²SCAN": 402.0, "HSE06": 402.02, "PBEsol": 402.17}, "shifts": [{"from": "free Sn(NMe2)4's N bonded to 2 C and Sn", "eV": {"r²SCAN": -1.38, "HSE06": -1.42, "PBEsol": -1.38}, "initial-state_part_in_r²SCAN_eV": -0.76, "final-state_part_in_r²SCAN_eV": -0.62}], "in_r²SCAN": {"bader_charge_without_and_with_the_hole_e": [-1.27, -1.19], "species'_gain_of_bader_electrons_with_the_hole": 0.09, "range_of_the_like_atoms'_initial-state_shifts_from_this_one_eV": [0.0, 0.13], "correction_for_the_hole's_images_already_included_eV": 2.4}}, {"line": "C 1s", "atom": "C7", "which_is": "C in C4H12N2Sn (which has no bond to the surface), bonded to 3 H and N", "atoms_like_it_with_itself": 4, "bond_lengths_ang": {"H": [1.09, 1.1, 1.11], "N": [1.44]}, "height_over_the_clean_face's_outermost_heavy_atom_ang": 5.3, "binding_energy_eV": {"r²SCAN": 290.02, "HSE06": 290.02, "PBEsol": 290.0}, "shifts": [{"from": "free Sn(NMe2)4's C bonded to 3 H and N", "eV": {"r²SCAN": -0.95, "HSE06": -0.96, "PBEsol": -0.95}, "initial-state_part_in_r²SCAN_eV": -0.34, "final-state_part_in_r²SCAN_eV": -0.61}], "in_r²SCAN": {"bader_charge_without_and_with_the_hole_e": [0.4, -0.75], "species'_gain_of_bader_electrons_with_the_hole": 0.1, "range_of_the_like_atoms'_initial-state_shifts_from_this_one_eV": [-0.05, 0.11], "correction_for_the_hole's_images_already_included_eV": 2.53}}, {"line": "Si 2p3/2", "atom": "Si8", "which_is": "surface Si bonded to 3 O, and to N of the species", "atoms_like_it_with_itself": 1, "bond_lengths_ang": {"O": [1.61, 1.63, 1.63], "species N": [1.7]}, "height_over_the_clean_face's_outermost_heavy_atom_ang": -2.1, "binding_energy_eV": {"r²SCAN": 107.03, "HSE06": 107.05, "PBEsol": 106.79}, "shifts": [{"from": "the substrate's own line", "eV": {"r²SCAN": -0.43, "HSE06": -0.42, "PBEsol": -0.42}, "initial-state_part_in_r²SCAN_eV": -0.28, "final-state_part_in_r²SCAN_eV": -0.15}], "in_r²SCAN": {"bader_charge_without_and_with_the_hole_e": [3.2, 3.4], "correction_for_the_hole's_images_already_included_eV": 2.1}}, {"line": "C 1s", "atom": "C9", "which_is": "surface C bonded to 3 H, and to N of the species", "atoms_like_it_with_itself": 1, "bond_lengths_ang": {"H": [1.09, 1.09, 1.1], "species N": [1.46]}, "height_over_the_clean_face's_outermost_heavy_atom_ang": 2.3, "binding_energy_eV": {"r²SCAN": 290.95, "HSE06": 290.98, "PBEsol": 290.88}, "in_r²SCAN": {"bader_charge_without_and_with_the_hole_e": [0.34, -0.79], "correction_for_the_hole's_images_already_included_eV": 2.36}}], "agreement_of_the_functionals": {"shifts_whose_sign_they_agree_on": 7, "shifts_whose_sign_they_disagree_on": 0, "other_shifts_within_0.1_eV_of_zero_in_one_or_more": 1, "their_mean_span": "0.05 eV, or 6% of the shifts' mean size"}, "clean_face's_top_atoms'_binding_energies_in_r²SCAN_eV": ["C bonded to 3 H and Si, 0.0 Å deep: 289.29", "Si bonded to 3 O and C, 1.7 Å deep: 107.06", "Si bonded to 4 O, 2.8 Å deep: 107.51", "C bonded to 3 H and Si, 0.5 Å deep: 289.20", "Si bonded to 3 O and C, 2.2 Å deep: 107.03"], "structure": {"about": "In Å, with z along the outward normal. The atoms with lines are numbered, and the rest of the species and the slab's nearest atoms follow.", "cell_ang": [[12.857, 0.0, 0.0], [-2.052, 12.692, 0.0], [0.0, 0.0, 25.0]], "atoms": ["Sn1 0.00 0.00 0.00", "N2 -1.71 3.10 -2.86", "C3 -2.62 2.21 -2.14", "C4 1.79 -1.86 2.20", "N5 1.11 -2.09 0.93", "N6 1.44 1.20 0.92", "C7 -1.00 0.47 2.97", "Si8 -1.40 2.81 -4.51", "C9 2.03 -2.65 -0.06", "N -1.31 0.16 1.59", "C -2.71 -0.14 1.40", "H -1.27 -0.37 3.64", "H -1.55 1.35 3.33", "H 0.06 0.67 3.08", "H -2.91 -0.35 0.35", "H -3.36 0.70 1.70", "H -3.03 -1.01 1.99", "C -0.82 3.79 -1.96", "H -0.17 4.47 -2.50", "H -0.19 3.09 -1.39", "H -1.39 4.37 -1.23", "H -3.30 2.80 -1.51", "H -3.21 1.62 -2.83", "H -2.06 1.52 -1.49", "C -0.03 -2.98 1.12", "H 2.20 -2.80 2.61", "H 2.60 -1.15 2.06", "H 1.09 -1.44 2.92", "H 0.29 -3.97 1.47", "H -0.56 -3.10 0.17", "H -0.72 -2.54 1.84", "C 1.09 2.52 1.40", "C 2.84 1.15 0.54", "H 0.01 2.58 1.59", "H 1.35 3.32 0.68", "H 1.61 2.76 2.34", "H 3.09 0.18 0.10", "H 3.50 1.29 1.42", "H 3.12 1.93 -0.19", "H 1.53 -2.71 -1.03", "H 2.90 -2.00 -0.17", "H 2.37 -3.65 0.23", "O -0.71 4.06 -5.26", "O -2.83 2.45 -5.20", "O -0.42 1.54 -4.77", "H 1.82 3.15 -2.28", "H -2.05 6.35 -2.39", "H -3.18 -1.58 -1.68", "H -0.44 6.90 -1.95", "O -5.26 2.43 -4.12", "H 2.30 -0.56 -2.22", "H 3.53 3.56 -2.13", "H 2.30 4.73 -1.65", "H -1.82 7.97 -1.73", "H 3.31 0.84 -2.63", "O 1.34 5.53 -4.52", "H -2.05 -2.86 -2.10", "C 2.54 3.96 -2.39", "H -5.76 0.36 -2.07", "Si -4.29 3.15 -5.18", "C -1.39 7.21 -2.38", "Si -0.56 -0.02 -5.16", "H 1.55 0.95 -2.71"]}, "run_times": ["the ground state of a slab in VASP, in PBEsol and then r²SCAN and then HSE06, with its answer to a field (165 atoms): 1,545 s on 16 vCPUs (AMD EPYC).", "a core hole of a slab in VASP, in PBEsol and then r²SCAN and then HSE06, 9 runs (165 atoms): 925 to 1,608 s each on 16 vCPUs (AMD EPYC, Intel Xeon)."]}